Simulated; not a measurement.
{"formula": "Ho2Au2Sn", "space_group": "P4_2/mnm", "property": "surface energy and work function", "of": {"face": "(1 0 1)", "termination": "Au, with Ho at 0.45 Å beneath it as cut"}, "method": {"name": "r²SCAN on a slab", "program": "our DFT code", "known_error": "In our r²SCAN tests, work functions were 0.2 eV too low on average and up to 0.7 (37 faces of 16 crystals), and five elements' mean surface energies within 21% of measurement; compounds' are untested."}, "notes": ["The surface stress is rough: in our test on one face of a metal, it went from 0.8 to 1.9 N/m with the mesh and the thickness.", "The cut breaks 14.2 Ho–Au (2.90 to 2.98 Å), 9.5 Ho–Sn (3.42 to 3.48 Å), 4.7 Au–Au (3.37 Å), 4.7 Au–Sn (3.08 Å) and 4.7 Ho–Ho (3.74 Å) bonds per nm², for the two new faces together.", "The slab is bare and stoichiometric. A learned potential (PET-OMat) chose its cut and starting positions, from which r²SCAN relaxed it. A reconstruction may have been missed, and no other thickness was tried.", "The values leave out spin–orbit coupling.", "The remaining notes are on the crystal's structure and ground state.", "Ho is calculated as trivalent, with its 4f electrons held in the core, so their moment and levels are left out. Its PAW file is pslibrary's, regenerated with an added f projector that was set by agreement with VASP.", "The ground state's values with spin–orbit coupling are our DFT code's without it, plus the changes that VASP finds in r²SCAN, since our DFT code can't add it with our PAW files that hold 4f electrons in the core."], "caution": "The crystal's structure or ground state is in some doubt; see the notes after the results.", "values": {"surface_energy_J_per_m2": 1.07, "work_function_eV": 3.65, "tensile_surface_stress_averaged_over_directions_N_per_m": 0.8, "outer_atoms_move_out_from_slab_middle_A": {"Au": -0.27}}, "structure": {"cell": {"a": 7.822, "c": 7.454}, "sites": [["Ho", "4f", 0.1591, 0.1591, 0], ["Ho", "4g", 0.3185, 0.6815, 0], ["Au", "8j", 0.3722, 0.3722, 0.2258], ["Sn", "4d", 0, 0.5, 0.25]], "relaxed_in": "r²SCAN", "starting_structure": "a calculated one from the Materials Project", "slab": {"atoms": 40, "thickness_A": 10.8, "surface_cell": {"a": 7.82, "b": 10.81, "gamma": 90.0}}}, "ground_state": {"method": "r²SCAN", "program": "our DFT code", "energy_above_hull_meV_per_atom": 39, "magnetic_order_without_4f_moments": "none"}, "notes_on_the_results": {"notes": ["Another cut of this face gives 1.07 J/m².", "The remaining notes are on the crystal's structure and ground state.", "Learned potentials relaxed some other structures of this formula and put them higher, and DFT didn't calculate them, so one may still be lower."]}, "run_times": {"this_property": ["The learned potential PET-OMat, first guess at the structure, which DFT may not use (20 atoms): 15 s on 4 vCPUs (AMD EPYC).", "The learned potential PET-OMat, screening and relaxations of candidate slabs, 3 runs (at most 112 atoms): from 99 s (1 face) to 5.6 min (14 faces) on 16 vCPUs (AMD EPYC), summing to 8.9 min.", "Our DFT code, r²SCAN relaxation in a fixed cell, 7 runs (cell with vacuum): from 56 s (40 atoms, 25 k-points, 6 steps) to 10 min (80 atoms, 15 k-points, 5 steps) on 16 vCPUs, summing to 32 min.", "Our DFT code, r²SCAN single point, 12 runs: from 38 s (20 atoms, 441 k-points) to 6.5 min (80 atoms, 28 k-points, cell with vacuum) on 16 vCPUs, summing to 29 min.", "Together these used 19 vCPU-hours.", "These runs were for 7 cuts of its faces together."]}}